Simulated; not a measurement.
{"formula": "CaC2O4N4H6", "space_group": "P2_1/c", "property": "effective masses", "method": {"name": "r²SCAN+rVV10 without spin–orbit coupling or phonons, as the bare bands' conductivity masses, averaged over each edge's carriers at 300 K", "program": "The DFT code and BoltzTraP2 26.3.1", "known_error": "We have no test on bands as narrow as its holes', whose masses depend strongly on the functional, and whose real carriers often hop as small polarons, while in our tests the electrons' masses of 12 semiconductors were 8% off HSE06's."}, "notes": ["A carrier's mass is the harmonic mean over directions.", "The distance to the next band is the least at one k-point, among the states within 0.1 eV of the edge.", "A density-of-states mass gives the effective density of states at 300 K, and can lie under the conductivity mass where a band isn't parabolic.", "Coordinates of k are in the reciprocal axes of the conventional cell.", "The remaining notes are on the crystal's structure and ground state.", "The gap in r²SCAN+rVV10 is typically 20 to 30% too narrow, by our tests."], "structure": {"cell": {"a": 8.025, "b": 9.604, "c": 9.183, "beta": 114.83}, "sites": [["Ca", "4e", 0.203, 0.0254, 0.1883], ["C", "4e", 0.0743, 0.2451, 0.3895], ["C", "4e", 0.4608, 0.7298, 0.6987], ["O", "4e", 0.0339, 0.1388, 0.9335], ["O", "4e", 0.0621, 0.2202, 0.2504], ["O", "4e", 0.4047, 0.6592, 0.7862], ["O", "4e", 0.4583, 0.1545, 0.2614], ["N", "4e", 0.1284, 0.1404, 0.5014], ["N", "4e", 0.2161, 0.0213, 0.4759], ["N", "4e", 0.3026, 0.5742, 0.4816], ["N", "4e", 0.4392, 0.6772, 0.5523], ["H", "4e", 0.1443, 0.1656, 0.6142], ["H", "4e", 0.1929, 0.6192, 0.3905], ["H", "4e", 0.1532, 0.5645, -0.0054], ["H", "4e", 0.3496, 0.0202, 0.5592], ["H", "4e", 0.3529, 0.4978, 0.4342], ["H", "4e", 0.4532, 0.7458, 0.4725]], "relaxed_in": "r²SCAN+rVV10", "starting_structure": "a measured one from the Crystallography Open Database"}, "values": {"electron_mass_mₑ": 1.2, "electron_masses_by_direction_mₑ": {"along [101]": 0.96, "at 9° from [10−1]": 1.1, "along b": 1.9}, "electron_density_of_states_mass_mₑ": 1.3, "effective_density_of_conduction_states_at_300_K_per_cm3": 3.5e+19, "conduction_bottom_at": "Γ", "distance_to_the_next_conduction_band_eV": 0.19, "hole_mass_mₑ": 5.0, "hole_masses_by_direction_mₑ": {"along b": 3.5, "at 3° from c": 3.8, "at 3° from the normal to the bc plane": 17}, "hole_density_of_states_mass_mₑ": 4.3, "effective_density_of_valence_states_at_300_K_per_cm3": 2.3e+20, "valence_top_at": "zone-boundary point k = (0.5, 0, 0)", "distance_to_the_next_valence_band_eV": 0.06}, "ground_state": {"method": "r²SCAN+rVV10", "program": "dft", "energy_above_hull_meV_per_atom": 138, "magnetic_order": "none"}, "run_times": {"this_property": ["r²SCAN+rVV10 single point with band energies, 5 runs (68 atoms, 20 k-points): from 13 s (bands at 32 k-points) to 2.5 min (bands at 320 k-points) on 16 vCPUs, summing to 5.3 min.", "BoltzTraP2, band interpolation and Boltzmann transport (68 atoms, 8 bands, 409 irreducible k-points): 5 s on 4 vCPUs (AMD EPYC).", "Together these used 86 vCPU-minutes."]}}